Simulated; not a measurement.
{"formula": "BiNbO4", "space_group": "P-1", "property": "point defect", "of": {"defect": "O vacancy", "site": ["O", "2i", 0.4599, 0.1701, 0.8612]}, "method": {"name": "HSE06 supercell at one k-point, with the atoms held where r²SCAN left them after a search in PBEsol, and corrected for its size", "program": "VASP 6.6.1, with our DFT code for the band gap and the permittivities, and pydefect 0.10.1 for the correction", "known_error": "Seven anion vacancies' levels were 0.5 eV from measured ones on average."}, "notes": ["In such a compound of Bi and Nb, HSE06's gap may be too wide as well as too narrow, and the levels' depths err with it.", "The remaining notes are on the crystal's structure and ground state.", "A real form can lie above another if it is made at high pressure or temperature. DFT can also misrank two forms, as r²SCAN puts rutile above anatase, and hcp Co above bcc.", "With spin–orbit coupling a gap in r²SCAN is usually too narrow, so it needn't be nearer the real one than the gap without."], "caution": "Some of these results are doubtful; see the notes after them.", "structure": {"cell": {"a": 5.543, "b": 7.651, "c": 7.973, "alpha": 77.79, "beta": 89.74, "gamma": 92.86}, "sites": [["Bi", "2i", 0.2169, 0.1667, 0.1264], ["Bi", "2i", 0.2651, 0.1219, 0.6282], ["Nb", "2i", 0.255, 0.6747, 0.1779], ["Nb", "2i", 0.2768, 0.6554, 0.6783], ["O", "2i", 0.0386, 0.8442, 0.6472], ["O", "2i", 0.0626, 0.4534, 0.7177], ["O", "2i", 0.0586, 0.894, 0.1765], ["O", "2i", 0.2011, 0.6704, 0.9515], ["O", "2i", 0.3434, 0.6808, 0.4472], ["O", "2i", 0.4209, 0.448, 0.2286], ["O", "2i", 0.4599, 0.1701, 0.8612], ["O", "2i", 0.4943, 0.104, 0.3219]], "relaxed_in": "r²SCAN", "starting_structure": "a measured one from the Crystallography Open Database"}, "values": {"host_band_gap_eV": 3.84, "stable_charges": [2, 0], "transition_levels": [{"charges": "+2/0", "above_valence_band_eV": 2.86, "below_conduction_band_eV": 0.99}]}, "ground_state": {"method": "r²SCAN", "program": "our DFT code", "energy_above_hull_meV_per_atom": 8, "magnetic_order": "none"}, "notes_on_the_results": {"notes": ["Charges from +2 to −2 were calculated, in a supercell of 72 atoms whose images lie 9.7 Å apart. There, at one mean-value k-point, away from Γ, VASP relaxed twelve defect structures with PBEsol, and then, with r²SCAN, the best at each charge that the defect held. A relaxation stops, often at its first step in the second functional, once it is predicted to gain under 4 meV more in the first or 8 meV in the second, and that gain is counted. One that runs out of steps may have up to 50 meV left. The size correction (after Kumagai and Oba) uses a static permittivity of 23 to 68 by axis. Of three sites it is on the one that is lowest at a charge of +2, by 0.06 and 0.89 eV in PBEsol. Its other charges were started only there, and on another site its levels may differ. Of the eight sites that O has, only three were calculated.", "VASP then ran HSE06 on four of the defect's structures and on the perfect cell, with the atoms held. Those are the states that were stable in r²SCAN or might become so, and the hybrid hasn't tested any other charge. The valence-band top is the perfect cell's highest level, moved by r²SCAN's step from its k-point to the true top, and the gap of 3.8 eV is HSE06's by our DFT code. These values leave out spin–orbit coupling, which narrows the ground state's gap by 0.11 eV.", "As the Fermi level rises through the gap, the defect's charge goes from +2 to 0. (+2/0) lies 2.86 eV above the valence-band top and 0.99 eV below the conduction-band bottom. It takes more than one electron at once (negative U), and there the charge +1 lies 0.37 eV higher. No negative state was found to be stable in the gap.", "Counting from the valence-band top, the study from r²SCAN's energies, in the same gap, has (+2/0) at 2.83 eV.", "At a charge of +2, its nearest Nb (at first 1.91 Å away) moves about 0.3 Å outwards, and its nearest Bi (at first 2.24 Å away) moves about 0.3 Å outwards. At a charge of 0, its nearest Nb (at first 1.91 Å away) moves about 0.1 Å outwards, and its nearest Bi (at first 2.24 Å away) moves about 0.5 Å inwards.", "The remaining notes are on the crystal's structure and ground state.", "The crystal lies 8 meV per atom above another structure of this formula, a measured one (COD 1532718) in space group Pnna.", "Without spin–orbit coupling, a wide gap in r²SCAN of an oxide of Bi is typically within about 10% of the measured edge of absorption."]}, "run_times": {"this_property": ["Our DFT code, r²SCAN single point (24 atoms, 30 k-points): 16 s on 4 vCPUs (AMD EPYC).", "Our DFT code, HSE06 single point with band energies (24 atoms, 18 k-points, bands at 1 k-point): 85 s on 16 vCPUs (AMD EPYC).", "Our DFT code, r²SCAN single point with band energies (24 atoms, 64 k-points, bands at 4 k-points): 11 s on 16 vCPUs (AMD EPYC).", "Our DFT code, r²SCAN DFPT Γ-point phonons, permittivity and Born charges with their ground state (24 atoms, 30 k-points, further k-points of its own for the field's response): 92 s on 16 vCPUs (AMD EPYC).", "pydefect, finite-size charge corrections, 18 runs: 2 to 4 s each on 4 vCPUs, summing to 45 s.", "Its runs, timed or not, include those on the perfect crystal, and the semilocal search for the defect's structures."]}}